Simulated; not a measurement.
{"formula": "Ba2CrTaO6", "space_group": "P6_3/mmc", "property": "shifts of the vibrations at Γ with pressure", "method": {"name": "harmonic modes at Γ, from force constants by displacements in r²SCAN+U, in cells with 2% less and more volume, with the shape and atoms relaxed, in the same magnetic order", "program": "The DFT code, with our own scripts for the modes and their slopes", "known_error": "We haven't tested a magnet's slopes against measurement, but in 14 insulators without moments, half of 62 measured slopes, all under 10 cm⁻¹ per GPa, were met within 0.4."}, "notes": ["A Grüneisen parameter is −d ln ν/d ln V, and a slope is that times the frequency over the bulk modulus, both at zero pressure and 0 K.", "In our tests, two codes' Grüneisen parameters differed by up to 0.15 for lines above 170 cm⁻¹, and mostly by up to 0.4 for those from 90 to 150, and none under 90 was compared. For a line near 90 cm⁻¹ that pressure softens fast, they were −5.9 and −4.4.", "Polar modes are taken at their transverse frequencies.", "The magnetic order lowers the symmetry, and so splits some lines. Their means are given.", "The values leave out spin–orbit coupling.", "The remaining notes are on the crystal's structure and ground state.", "In our tests on oxides, the gap in r²SCAN with a U missed measured ones by 0.5 eV on average, and was about as often too wide as too narrow.", "r²SCAN+U can choose the wrong magnetic order, or give one to a crystal that really has none."], "values": {"highest_mode_slope_cm-1_per_GPa": 6.8, "highest_mode_gruneisen_parameter": 1.25, "least_gruneisen_parameter_of_modes_from_50_cm-1": 0.39, "modes": [{"frequency_cm-1": 50, "symmetry": "E2u", "allowed_in": "neither Raman nor infrared", "gruneisen_parameter": 2.1, "slope_cm-1_per_GPa": 0.7, "kinetic_energy_and_motion": "Ta 42%, Ba 41%"}, {"frequency_cm-1": 64, "symmetry": "E2g", "allowed_in": "Raman", "gruneisen_parameter": 2.2, "slope_cm-1_per_GPa": 0.9, "kinetic_energy_and_motion": "Ba 78%"}, {"frequency_cm-1": 89, "symmetry": "E1u", "allowed_in": "infrared", "gruneisen_parameter": 2.1, "slope_cm-1_per_GPa": 1.2, "kinetic_energy_and_motion": "Ba 77%"}, {"frequency_cm-1": 90, "symmetry": "B1g", "allowed_in": "neither Raman nor infrared", "gruneisen_parameter": 2.1, "slope_cm-1_per_GPa": 1.2, "kinetic_energy_and_motion": "Ba 97%"}, {"frequency_cm-1": 94, "symmetry": "A2u", "allowed_in": "infrared", "gruneisen_parameter": 3.4, "slope_cm-1_per_GPa": 2.1, "kinetic_energy_and_motion": "Ba 83%"}, {"frequency_cm-1": 96, "symmetry": "B2u", "allowed_in": "neither Raman nor infrared", "gruneisen_parameter": 2.1, "slope_cm-1_per_GPa": 1.3, "kinetic_energy_and_motion": "Ba 69%, Ta 21%"}, {"frequency_cm-1": 98, "symmetry": "E1g", "allowed_in": "Raman", "gruneisen_parameter": 2.3, "slope_cm-1_per_GPa": 1.4, "kinetic_energy_and_motion": "Ba 82%"}, {"frequency_cm-1": 105, "symmetry": "A2u", "allowed_in": "infrared", "gruneisen_parameter": 2.4, "slope_cm-1_per_GPa": 1.6, "kinetic_energy_and_motion": "Ba 88%"}, {"frequency_cm-1": 108, "symmetry": "E2u", "allowed_in": "neither Raman nor infrared", "gruneisen_parameter": 1.8, "slope_cm-1_per_GPa": 1.2, "kinetic_energy_and_motion": "Ba 70%, O 24%"}, {"frequency_cm-1": 112, "symmetry": "A1g", "allowed_in": "Raman", "gruneisen_parameter": 2.3, "slope_cm-1_per_GPa": 1.6, "kinetic_energy_and_motion": "Ba 98%"}, {"frequency_cm-1": 113, "symmetry": "B1g", "allowed_in": "neither Raman nor infrared", "gruneisen_parameter": 1.9, "slope_cm-1_per_GPa": 1.4, "kinetic_energy_and_motion": "Ba 82%"}, {"frequency_cm-1": 115, "symmetry": "B2u", "allowed_in": "neither Raman nor infrared", "gruneisen_parameter": 2.1, "slope_cm-1_per_GPa": 1.6, "kinetic_energy_and_motion": "Ba 97%"}, {"frequency_cm-1": 115, "symmetry": "E2g", "allowed_in": "Raman", "gruneisen_parameter": 2.1, "slope_cm-1_per_GPa": 1.6, "kinetic_energy_and_motion": "Ba 93%"}, {"frequency_cm-1": 119, "symmetry": "E1u", "allowed_in": "infrared", "gruneisen_parameter": 2.0, "slope_cm-1_per_GPa": 1.6, "kinetic_energy_and_motion": "Ba 86%"}, {"frequency_cm-1": 124, "symmetry": "B2u", "allowed_in": "neither Raman nor infrared", "gruneisen_parameter": 1.7, "slope_cm-1_per_GPa": 1.4, "kinetic_energy_and_motion": "Ta 60%, Ba 31%"}, {"frequency_cm-1": 136, "symmetry": "E1u", "allowed_in": "infrared", "gruneisen_parameter": 1.8, "slope_cm-1_per_GPa": 1.6, "kinetic_energy_and_motion": "Ba 52%, O 39%"}, {"frequency_cm-1": 136, "symmetry": "A2u", "allowed_in": "infrared", "gruneisen_parameter": 2.3, "slope_cm-1_per_GPa": 2.1, "kinetic_energy_and_motion": "Ba 73%, Ta 16%"}, {"frequency_cm-1": 136, "symmetry": "E2u", "allowed_in": "neither Raman nor infrared", "gruneisen_parameter": 1.1, "slope_cm-1_per_GPa": 1.0, "kinetic_energy_and_motion": "O 71%, Ba 26%"}, {"frequency_cm-1": 141, "symmetry": "E2u", "allowed_in": "neither Raman nor infrared", "gruneisen_parameter": 2.4, "slope_cm-1_per_GPa": 2.2, "kinetic_energy_and_motion": "Ba 62%, Ta 22%"}, {"frequency_cm-1": 145, "symmetry": "B1u", "allowed_in": "neither Raman nor infrared", "gruneisen_parameter": 1.4, "slope_cm-1_per_GPa": 1.4, "kinetic_energy_and_motion": "O 100%"}, {"frequency_cm-1": 148, "symmetry": "E1u", "allowed_in": "infrared", "gruneisen_parameter": 1.6, "slope_cm-1_per_GPa": 1.6, "kinetic_energy_and_motion": "O 52%, Ba 31%"}, {"frequency_cm-1": 158, "symmetry": "E1g", "allowed_in": "Raman", "gruneisen_parameter": 2.0, "slope_cm-1_per_GPa": 2.1, "kinetic_energy_and_motion": "Ta 42%, O 31%, Ba 17%"}, {"frequency_cm-1": 162, "symmetry": "E2g", "allowed_in": "Raman", "gruneisen_parameter": 2.3, "slope_cm-1_per_GPa": 2.5, "kinetic_energy_and_motion": "Ta 35%, Ba 26%, O 26%"}, {"frequency_cm-1": 174, "symmetry": "B1g", "allowed_in": "neither Raman nor infrared", "gruneisen_parameter": 1.93, "slope_cm-1_per_GPa": 2.2, "kinetic_energy_and_motion": "Cr 39%, Ta 29%, Ba 18%"}, {"frequency_cm-1": 175, "symmetry": "A1u", "allowed_in": "neither Raman nor infrared", "gruneisen_parameter": 1.06, "slope_cm-1_per_GPa": 1.2, "kinetic_energy_and_motion": "O 100%"}, {"frequency_cm-1": 177, "symmetry": "A2g", "allowed_in": "neither Raman nor infrared", "gruneisen_parameter": 1.42, "slope_cm-1_per_GPa": 1.6, "kinetic_energy_and_motion": "O 100%"}, {"frequency_cm-1": 202, "symmetry": "A1g", "allowed_in": "Raman", "gruneisen_parameter": 1.19, "slope_cm-1_per_GPa": 1.6, "kinetic_energy_and_motion": "Ta 88%"}, {"frequency_cm-1": 206, "symmetry": "E1u", "allowed_in": "infrared", "gruneisen_parameter": 2.14, "slope_cm-1_per_GPa": 2.9, "kinetic_energy_and_motion": "O 41%, Cr 30%, Ta 21%"}, {"frequency_cm-1": 214, "symmetry": "E2g", "allowed_in": "Raman", "gruneisen_parameter": 1.91, "slope_cm-1_per_GPa": 2.7, "kinetic_energy_and_motion": "O 51%, Cr 26%, Ta 20%"}, {"frequency_cm-1": 221, "symmetry": "A2u", "allowed_in": "infrared", "gruneisen_parameter": 1.53, "slope_cm-1_per_GPa": 2.2, "kinetic_energy_and_motion": "Cr 46%, Ta 24%, O 22%"}, {"frequency_cm-1": 222, "symmetry": "E2u", "allowed_in": "neither Raman nor infrared", "gruneisen_parameter": 2.44, "slope_cm-1_per_GPa": 3.5, "kinetic_energy_and_motion": "O 67%, Ta 28%"}, {"frequency_cm-1": 228, "symmetry": "B1u", "allowed_in": "neither Raman nor infrared", "gruneisen_parameter": 1.11, "slope_cm-1_per_GPa": 1.7, "kinetic_energy_and_motion": "O 100%"}, {"frequency_cm-1": 234, "symmetry": "E1u", "allowed_in": "infrared", "gruneisen_parameter": 2.27, "slope_cm-1_per_GPa": 3.5, "kinetic_energy_and_motion": "O 87%"}, {"frequency_cm-1": 234, "symmetry": "B2g", "allowed_in": "neither Raman nor infrared", "gruneisen_parameter": 1.04, "slope_cm-1_per_GPa": 1.6, "kinetic_energy_and_motion": "O 100%"}, {"frequency_cm-1": 244, "symmetry": "B1g", "allowed_in": "neither Raman nor infrared", "gruneisen_parameter": 1.56, "slope_cm-1_per_GPa": 2.5, "kinetic_energy_and_motion": "Ta 53%, Cr 35%"}, {"frequency_cm-1": 265, "symmetry": "A2g", "allowed_in": "neither Raman nor infrared", "gruneisen_parameter": 1.21, "slope_cm-1_per_GPa": 2.1, "kinetic_energy_and_motion": "O 100%"}, {"frequency_cm-1": 270, "symmetry": "E1g", "allowed_in": "Raman", "gruneisen_parameter": 0.84, "slope_cm-1_per_GPa": 1.5, "kinetic_energy_and_motion": "Ta 44%, O 34%, Cr 22%"}, {"frequency_cm-1": 282, "symmetry": "A1u", "allowed_in": "neither Raman nor infrared", "gruneisen_parameter": 0.61, "slope_cm-1_per_GPa": 1.1, "kinetic_energy_and_motion": "O 100%"}, {"frequency_cm-1": 283, "symmetry": "E2g", "allowed_in": "Raman", "gruneisen_parameter": 0.57, "slope_cm-1_per_GPa": 1.1, "kinetic_energy_and_motion": "O 68%, Ta 30%"}, {"frequency_cm-1": 290, "symmetry": "B1u", "allowed_in": "neither Raman nor infrared", "gruneisen_parameter": 0.78, "slope_cm-1_per_GPa": 1.5, "kinetic_energy_and_motion": "O 100%"}, {"frequency_cm-1": 291, "symmetry": "E1u", "allowed_in": "infrared", "gruneisen_parameter": 1.04, "slope_cm-1_per_GPa": 2.0, "kinetic_energy_and_motion": "O 94%"}, {"frequency_cm-1": 291, "symmetry": "E2u", "allowed_in": "neither Raman nor infrared", "gruneisen_parameter": 1.02, "slope_cm-1_per_GPa": 1.9, "kinetic_energy_and_motion": "O 94%"}, {"frequency_cm-1": 303, "symmetry": "E2u", "allowed_in": "neither Raman nor infrared", "gruneisen_parameter": 1.53, "slope_cm-1_per_GPa": 3.0, "kinetic_energy_and_motion": "Cr 73%, O 25%"}, {"frequency_cm-1": 311, "symmetry": "E1g", "allowed_in": "Raman", "gruneisen_parameter": 1.22, "slope_cm-1_per_GPa": 2.5, "kinetic_energy_and_motion": "Cr 55%, O 45%"}, {"frequency_cm-1": 317, "symmetry": "A2u", "allowed_in": "infrared", "gruneisen_parameter": 1.27, "slope_cm-1_per_GPa": 2.6, "kinetic_energy_and_motion": "O 67%, Cr 21%"}, {"frequency_cm-1": 369, "symmetry": "A1g", "allowed_in": "Raman", "gruneisen_parameter": 0.7, "slope_cm-1_per_GPa": 1.7, "kinetic_energy_and_motion": "Cr 72%, O 22%"}, {"frequency_cm-1": 369, "symmetry": "B2u", "allowed_in": "neither Raman nor infrared", "gruneisen_parameter": 0.73, "slope_cm-1_per_GPa": 1.8, "kinetic_energy_and_motion": "Cr 71%, O 24%"}, {"frequency_cm-1": 372, "symmetry": "E2g", "allowed_in": "Raman", "gruneisen_parameter": 0.68, "slope_cm-1_per_GPa": 1.7, "kinetic_energy_and_motion": "O 94%"}, {"frequency_cm-1": 373, "symmetry": "E1g", "allowed_in": "Raman", "gruneisen_parameter": 0.74, "slope_cm-1_per_GPa": 1.8, "kinetic_energy_and_motion": "O 95%"}, {"frequency_cm-1": 394, "symmetry": "E1u", "allowed_in": "infrared", "gruneisen_parameter": 0.59, "slope_cm-1_per_GPa": 1.5, "kinetic_energy_and_motion": "O 73%, Cr 27%"}, {"frequency_cm-1": 396, "symmetry": "E2g", "allowed_in": "Raman", "gruneisen_parameter": 0.58, "slope_cm-1_per_GPa": 1.5, "kinetic_energy_and_motion": "O 76%, Cr 24%"}, {"frequency_cm-1": 405, "symmetry": "B2u", "allowed_in": "neither Raman nor infrared", "gruneisen_parameter": 0.39, "slope_cm-1_per_GPa": 1.0, "kinetic_energy_and_motion": "O 94%"}, {"frequency_cm-1": 417, "symmetry": "A2u", "allowed_in": "infrared", "gruneisen_parameter": 0.54, "slope_cm-1_per_GPa": 1.5, "kinetic_energy_and_motion": "O 98%"}, {"frequency_cm-1": 418, "symmetry": "E2u", "allowed_in": "neither Raman nor infrared", "gruneisen_parameter": 0.6, "slope_cm-1_per_GPa": 1.6, "kinetic_energy_and_motion": "O 98%"}, {"frequency_cm-1": 418, "symmetry": "E1u", "allowed_in": "infrared", "gruneisen_parameter": 0.55, "slope_cm-1_per_GPa": 1.5, "kinetic_energy_and_motion": "O 100%"}, {"frequency_cm-1": 428, "symmetry": "E2u", "allowed_in": "neither Raman nor infrared", "gruneisen_parameter": 1.28, "slope_cm-1_per_GPa": 3.6, "kinetic_energy_and_motion": "O 94%; stretches Cr–O"}, {"frequency_cm-1": 428, "symmetry": "E1g", "allowed_in": "Raman", "gruneisen_parameter": 1.3, "slope_cm-1_per_GPa": 3.7, "kinetic_energy_and_motion": "O 93%; stretches Cr–O"}, {"frequency_cm-1": 435, "symmetry": "B1g", "allowed_in": "neither Raman nor infrared", "gruneisen_parameter": 0.58, "slope_cm-1_per_GPa": 1.6, "kinetic_energy_and_motion": "O 95%"}, {"frequency_cm-1": 444, "symmetry": "B2u", "allowed_in": "neither Raman nor infrared", "gruneisen_parameter": 0.53, "slope_cm-1_per_GPa": 1.5, "kinetic_energy_and_motion": "O 81%, Cr 18%"}, {"frequency_cm-1": 455, "symmetry": "A1g", "allowed_in": "Raman", "gruneisen_parameter": 0.54, "slope_cm-1_per_GPa": 1.6, "kinetic_energy_and_motion": "O 81%, Cr 17%"}, {"frequency_cm-1": 492, "symmetry": "A2u", "allowed_in": "infrared", "gruneisen_parameter": 1.64, "slope_cm-1_per_GPa": 5.3, "kinetic_energy_and_motion": "O 90%; stretches Cr–O and Ta–O"}, {"frequency_cm-1": 517, "symmetry": "E1u", "allowed_in": "infrared", "gruneisen_parameter": 1.59, "slope_cm-1_per_GPa": 5.4, "kinetic_energy_and_motion": "O 88%; stretches Cr–O"}, {"frequency_cm-1": 525, "symmetry": "E2g", "allowed_in": "Raman", "gruneisen_parameter": 1.22, "slope_cm-1_per_GPa": 4.2, "kinetic_energy_and_motion": "O 80%, Cr 20%; stretches Cr–O"}, {"frequency_cm-1": 531, "symmetry": "E2u", "allowed_in": "neither Raman nor infrared", "gruneisen_parameter": 1.99, "slope_cm-1_per_GPa": 6.9, "kinetic_energy_and_motion": "O 100%; stretches Ta–O"}, {"frequency_cm-1": 540, "symmetry": "E1u", "allowed_in": "infrared", "gruneisen_parameter": 1.57, "slope_cm-1_per_GPa": 5.6, "kinetic_energy_and_motion": "O 92%; stretches Ta–O"}, {"frequency_cm-1": 594, "symmetry": "E1g", "allowed_in": "Raman", "gruneisen_parameter": 1.93, "slope_cm-1_per_GPa": 7.5, "kinetic_energy_and_motion": "O 98%; stretches Ta–O and Cr–O"}, {"frequency_cm-1": 600, "symmetry": "E2g", "allowed_in": "Raman", "gruneisen_parameter": 1.75, "slope_cm-1_per_GPa": 6.9, "kinetic_energy_and_motion": "O 97%; stretches Ta–O and Cr–O"}, {"frequency_cm-1": 601, "symmetry": "E2u", "allowed_in": "neither Raman nor infrared", "gruneisen_parameter": 1.97, "slope_cm-1_per_GPa": 7.8, "kinetic_energy_and_motion": "O 98%; stretches Ta–O"}, {"frequency_cm-1": 606, "symmetry": "E1u", "allowed_in": "infrared", "gruneisen_parameter": 1.84, "slope_cm-1_per_GPa": 7.3, "kinetic_energy_and_motion": "O 98%; stretches Ta–O"}, {"frequency_cm-1": 611, "symmetry": "B1g", "allowed_in": "neither Raman nor infrared", "gruneisen_parameter": 0.74, "slope_cm-1_per_GPa": 3.0, "kinetic_energy_and_motion": "O 77%, Cr 22%; stretches Cr–O"}, {"frequency_cm-1": 621, "symmetry": "B2u", "allowed_in": "neither Raman nor infrared", "gruneisen_parameter": 0.8, "slope_cm-1_per_GPa": 3.2, "kinetic_energy_and_motion": "O 91%; stretches Cr–O"}, {"frequency_cm-1": 622, "symmetry": "A1g", "allowed_in": "Raman", "gruneisen_parameter": 0.78, "slope_cm-1_per_GPa": 3.2, "kinetic_energy_and_motion": "O 92%; stretches Cr–O"}, {"frequency_cm-1": 650, "symmetry": "A2u", "allowed_in": "infrared", "gruneisen_parameter": 1.16, "slope_cm-1_per_GPa": 5.0, "kinetic_energy_and_motion": "O 90%; stretches Ta–O and Cr–O"}, {"frequency_cm-1": 721, "symmetry": "B2u", "allowed_in": "neither Raman nor infrared", "gruneisen_parameter": 1.39, "slope_cm-1_per_GPa": 6.5, "kinetic_energy_and_motion": "O 93%; stretches Ta–O"}, {"frequency_cm-1": 778, "symmetry": "B1g", "allowed_in": "neither Raman nor infrared", "gruneisen_parameter": 1.16, "slope_cm-1_per_GPa": 5.9, "kinetic_energy_and_motion": "O 97%; stretches Ta–O and Cr–O"}, {"frequency_cm-1": 781, "symmetry": "A1g", "allowed_in": "Raman", "gruneisen_parameter": 1.15, "slope_cm-1_per_GPa": 5.9, "kinetic_energy_and_motion": "O 97%; stretches Ta–O and Cr–O"}, {"frequency_cm-1": 836, "symmetry": "A2u", "allowed_in": "infrared", "gruneisen_parameter": 1.25, "slope_cm-1_per_GPa": 6.8, "kinetic_energy_and_motion": "O 100%; stretches Ta–O"}, {"frequency_cm-1": 837, "symmetry": "B2u", "allowed_in": "neither Raman nor infrared", "gruneisen_parameter": 1.25, "slope_cm-1_per_GPa": 6.8, "kinetic_energy_and_motion": "O 100%; stretches Ta–O"}], "bulk_modulus_GPa": 152, "percent_change_of_axes_for_1_percent_of_volume": {"a": 0.34, "c": 0.31}}, "structure": {"cell": {"a": 5.749, "c": 18.85}, "sites": [["Ba", "2a", 0, 0, 0], ["Ba", "2c", "1/3", "2/3", 0.25], ["Ba", "4f", "1/3", "2/3", 0.6416], ["Cr", "4e", 0, 0, 0.1829], ["Ta", "4f", "1/3", "2/3", 0.064], ["O", "6g", 0.5, 0, 0], ["O", "6h", 0.8496, 0.6992, 0.25], ["O", "12k", 0.1699, 0.3398, 0.1209]], "relaxed_in": "r²SCAN+U (U = 1 eV on Cr)", "starting_structure": "a calculated one from the Materials Project"}, "ground_state": {"method": "r²SCAN+U", "program": "dft", "energy_above_hull_meV_per_atom": 0, "magnetic_order": "antiferromagnetic"}, "notes_on_the_results": {"notes": ["A separate calculation of its harmonic spectrum, by frozen waves, found no imaginary mode at its own wavevectors."]}, "run_times": {"this_property": ["r²SCAN+U relaxation in a fixed cell, 6 runs (80 atoms, 48 k-points, spin-polarised): from 99 s (1 step) to 3.2 min (5 steps) on 16 vCPUs (AMD EPYC), summing to 15 min.", "r²SCAN+U finite-difference Γ-point phonons with their ground state, 3 runs (80 atoms, 16 k-points, spin-polarised): 32 to 40 min each on 16 vCPUs (AMD EPYC), summing to 1.8 h.", "Together these used 32 vCPU-hours."]}}